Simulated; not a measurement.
{"material": "amorphous Zr₅₁Pb₄₉ oxide", "nominal_atomic_percent": {"O": 60.16, "Pb": 19.52, "Zr": 20.32}, "how_its_cells_were_made": "The learned potential PET-MAD-S 1.6 cooled 6 melts of about 98 atoms (starting temperature 3900 to 4400 K) at 87 to 96 K/ps, with its pressure corrected to DFT's, to 45% of their starting temperature, and then to 300 K in a few ps. VASP, in r²SCAN+rVV10 without spin, then relaxed each glass's atoms and volume at 0 K. Springs kept the hot anions from pairing. So fast a quench leaves more disorder than a real glass has, and the composition may really crystallise or unmix.", "cell": "Number 3 of 6. One cell's values scatter about the glass's.", "atoms_in_the_cell": {"O": 60, "Pb": 20, "Zr": 20}, "structure": {"method": "A learned potential's quench, last relaxed in r²SCAN+rVV10 by our DFT code.", "cubic_cell_side_angstrom": 11.928, "positions_angstrom": {"O": [[10.22, 6.97, 10.04], [7.7, 7.54, 10.94], [11.02, 2.24, 7.95], [9.01, 11.58, 5.43], [7.97, 5.62, 0.97], [1.23, 3.27, 1.82], [3.02, 10.22, 3.85], [3.36, 8.74, 1.62], [0.61, 4.4, 9.46], [2.24, 1.32, 11.47], [6.42, 0.11, 4.96], [6.07, 8.81, 8.99], [8.33, 1.99, 2.88], [4.03, 6.97, 5.16], [4.95, 10.3, 11.52], [7.9, 6.98, 8.13], [6.18, 0.34, 2.42], [9.45, 4.44, 3.22], [5.4, 6.9, 2.88], [0.87, 0.23, 1.93], [10.39, 2.0, 1.25], [9.98, 4.3, 11.59], [10.47, 8.55, 7.62], [6.34, 3.59, 7.8], [11.85, 11.37, 6.33], [0.97, 7.57, 8.95], [1.72, 1.12, 8.7], [5.58, 6.09, 7.99], [0.46, 10.9, 9.47], [4.41, 1.56, 4.2], [7.38, 2.92, 0.47], [0.2, 9.62, 2.21], [9.27, 4.99, 6.09], [10.95, 9.29, 4.69], [3.82, 7.21, 9.8], [11.89, 2.16, 10.74], [2.58, 4.48, 11.24], [1.83, 7.37, 11.45], [3.25, 4.9, 3.2], [8.74, 10.54, 2.79], [3.59, 3.13, 8.86], [9.03, 1.98, 9.96], [7.68, 2.59, 5.51], [3.28, 9.79, 9.53], [5.64, 9.65, 3.9], [5.23, 7.38, 11.84], [5.95, 3.81, 3.18], [4.14, 4.29, 5.7], [4.11, 0.38, 9.62], [6.77, 5.11, 10.35], [2.77, 5.72, 7.95], [2.05, 10.25, 11.81], [7.15, 11.68, 10.0], [1.93, 7.55, 3.75], [9.87, 11.4, 8.13], [3.62, 11.84, 1.93], [6.78, 5.8, 5.5], [8.2, 9.14, 5.8], [5.52, 11.35, 7.52], [9.1, 4.62, 8.97]], "Pb": [[1.77, 5.44, 1.41], [3.88, 1.1, 7.47], [3.53, 2.75, 2.45], [5.91, 4.65, 0.71], [8.79, 8.73, 9.24], [6.94, 7.89, 1.27], [7.65, 0.72, 7.02], [10.95, 11.29, 3.48], [11.06, 6.45, 7.92], [2.86, 8.26, 7.86], [8.2, 0.33, 1.39], [0.06, 8.75, 10.71], [6.85, 2.5, 10.05], [9.82, 2.99, 4.97], [9.35, 11.76, 10.32], [8.75, 6.26, 4.32], [11.72, 7.82, 3.26], [4.93, 0.52, 0.28], [2.13, 5.68, 5.13], [6.24, 8.08, 6.64]], "Zr": [[0.39, 1.8, 0.84], [9.06, 3.56, 1.42], [10.58, 3.27, 9.6], [5.94, 6.98, 9.87], [6.61, 2.01, 3.94], [3.89, 8.29, 3.55], [7.67, 5.08, 7.41], [2.05, 5.98, 9.88], [5.5, 10.73, 9.42], [10.18, 10.06, 6.38], [11.76, 0.36, 8.01], [1.93, 2.83, 10.04], [2.25, 11.51, 10.18], [2.03, 10.46, 1.93], [7.6, 10.45, 4.4], [3.59, 8.66, 11.47], [5.19, 5.39, 4.24], [8.75, 5.73, 10.81], [4.64, 11.53, 3.68], [4.42, 4.5, 7.63]]}}, "density": {"method": "The volume that VASP's r²SCAN+rVV10 gave after the learned potential's quench.", "known_error": "It was 4% from the measured density (root mean square) in 45 oxide glasses and dense films.", "g_per_cm3": 6.78}, "thermal_conductivity": {"method": "Calculated by the harmonic theory of Allen and Feldman, in r²SCAN+rVV10 without spin, by our plane-wave PAW DFT code. That relaxed the cell's atoms again at its volume, to 0.003 eV/Å, and found its force constants by perturbation theory, at 500 eV and Γ. They were interpolated to 4×4×4 wavevectors, with the long-ranged forces of the Born charges. A mode's diffusivity sums its couplings to the others by the heat flux, and we gave that sum's delta function a Gaussian's standard deviation of 0.89 meV, which is four spacings of the lower half of the modes. The modes have Bose–Einstein statistics, and the structure is frozen at every temperature. Anharmonicity, the long free paths of sound waves, any electrons' heat and a film's interfaces are left out.", "known_error": "It usually reads low, and it failed its check on films. For about 55 bulk oxide glasses at room temperature, it gave a median 0.8 of the measured value, and 0.65 to 1.1 for eight in ten. About a quarter of those were measured as diffusivities, which we multiplied by our own heat capacities. For 19 oxide and nitride films the median was 0.8 too, but that range was 0.5 to 1.6, and it predicted the changes between one laboratory's films no better than assuming none. In–Zn and In–Ga–Zn oxides read 0.45 to 0.75, and no oxide of Hf or Zr could be checked. Other temperatures are nearly unchecked, and the cold values can be much lower still, as Si₃N₄'s was at 100 K.", "at_300_k_w_per_m_k": 0.543, "along_x_y_and_z_at_300_k_w_per_m_k": [0.514, 0.595, 0.52], "by_temperature_w_per_m_k": {"100 K": 0.272, "150 K": 0.379, "200 K": 0.455, "250 K": 0.507, "300 K": 0.543, "400 K": 0.585, "500 K": 0.608, "600 K": 0.622}}, "dielectric_response": {"method": "Perturbation theory in r²SCAN+rVV10 by our DFT code, on a shifted 2×2×2 mesh, with the ions' part from the harmonic modes at Γ. One soft mode can dominate that part in a cell.", "known_error": "These weren't themselves checked against measurements. In 356 oxide cells both constants were a median 2% above those of a method in VASP, whose static constant erred by about 25% against measured oxides. That one was 1.6 to 1.8 times too high for five of nine films with much La or Zr, and only 0.4 to 0.6 of the four highest measured constants, those of Nb₂O₅, SrTa₂O₆, LaLuO₃ and a bismuth borate.", "electronic_dielectric_constant": 4.73, "static_dielectric_constant": 22.2, "mean_born_charges_e": {"O": -2.65, "Pb": 2.96, "Zr": 5.01}}, "run_times": ["r²SCAN+rVV10 relaxation, perturbation theory with a field and Allen–Feldman sums in our DFT code (100 atoms): 1,061 s on 16 vCPUs (AMD EPYC)."]}